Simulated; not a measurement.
{"formula": "La6RhTe2", "space_group": "P-62m", "property": "magnetic ground state among collinear orders", "method": {"name": "r²SCAN+rVV10", "program": "dft", "known_error": "On metals with no moment on V to Ni or in an f shell in our tests, it told rightly whether a magnet has a net moment or is an antiferromagnet in 4 of 7, gave moments to 7 of 18 that have no magnetic order, and made weak magnets' moments several times too large. Its competing phases and elements may have used any of our builds. Put on one zero, their energies agreed within 0.13 meV per atom in nine of ten, but about one magnetic run in fifty ended in another state."}, "notes": ["The moments are spins alone, and a site's is that within a sphere whose radius is about 0.4 of its atom's shortest bond.", "A label such as La1 counts that element's sites, in the structure's order.", "The values with spin–orbit coupling rest on a further run, with no atom moved and the spins started along c. All the others leave it out.", "The polarisation is averaged over about 0.1 eV."], "caution": "Some of these results are doubtful; see the notes after them.", "values": {"magnetic_order": "ferromagnetic", "kind_of_order_is_decided_in_this_method": false, "net_moment_μB_per_formula_unit": 0.6, "magnetisation_T": 0.026, "site_moments_μB": {"La1": 0.04, "La2": 0.03}, "spin_polarisation_at_fermi_level_percent": 6, "with_spin_orbit": {"net_spin_moment_μB_per_formula_unit": 1.11}, "without_it_on_the_same_k_points": {"net_spin_moment_μB_per_formula_unit": 1.13}, "list_of_orders": [{"order": "parallel spins", "energy_meV_per_magnetic_atom": 0}, {"order": "no moments", "energy_meV_per_magnetic_atom": 2.3}]}, "structure": {"cell": {"a": 8.815, "c": 4.052}, "sites": [["La", "3f", 0.4143, 0, 0], ["La", "3g", 0.7598, 0, 0.5], ["Rh", "1a", 0, 0, 0], ["Te", "2d", "1/3", "2/3", 0.5]], "relaxed_in": "r²SCAN+rVV10", "starting_structure": "a calculated one from the Alexandria database"}, "ground_state": {"method": "r²SCAN+rVV10", "program": "dft", "energy_above_hull_meV_per_atom": 13}, "notes_on_the_results": {"notes": ["By their coarse meshes of k-points, the list's energies can be several meV off.", "Learned potentials relaxed some other structures of this formula and put them higher, and DFT didn't calculate them, so one may still be lower.", "The magnetic order is undecided, since the lowest states are too close to rank with confidence. One of them has no moments, and the values are for another. The pairs that Te bridges at over 140° are La–Te–La at 6.41 Å (143°). DFT often gives a metal weak moments that the real one lacks, so this one's may not be real.", "No state is clearly lower than this one, of those found from seven collinear starts. The list's distances and energies, per La, are from rougher runs with fewer k-points, on the structure relaxed from parallel spins. With the full k-points, and relaxed only where that promised a gain, the best other state lies 1.3 meV per La higher. One rougher run, whose opposed spins are slight within the atomic spheres, ended 1.5 meV per La below parallel spins, and isn't counted among the other states.", "Its states at the Fermi level have no value with spin–orbit coupling, since the ground state and the further runs with it and without it don't all have the same net moment, which may or may not be the coupling's doing."]}}